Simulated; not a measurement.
{"formula": "BP", "space_group": "F-43m", "property": "the optical frequencies, with the atoms that move in each", "method": {"name": "lattice dynamics at Γ, starting from the crystal as relaxed in PBE+D3", "program": "our DFT code", "run_in": "PBE+D3", "as_run": ["Our DFT code calculated the vibrations at Γ by perturbation theory in PBE+D3, for the relaxed crystal."], "in_general": "The harmonic frequencies at the zone centre of the primitive cell are calculated in the ground state's own method and magnetic order, for a metal or an insulator. They leave out the longitudinal shift, anharmonicity and the rest of the zone, so they can't show that a crystal is stable. Against 15 or more crystals' measurements, r²SCAN's and HSE06's highest frequency was typically 2 or 3% off, more if soft. Our DFT code gives the force constants, or VASP the forces on displaced atoms, from which our own scripts take them. The scripts impose the crystal's symmetry and the acoustic sum rule, and find the modes."}, "notes": ["Our DFT code calculated the vibrations at Γ by perturbation theory in PBE+D3, for the relaxed crystal."], "structure": {"cell": {"a": 4.508}, "sites": [["B", "4a", 0, 0, 0], ["P", "4c", 0.25, 0.25, 0.25]], "relaxed_in": "PBE+D3", "starting_structure": "a measured one from the Crystallography Open Database"}, "values": {"lowest_optical_vibration_at_Γ_in_cm⁻¹": 822, "highest_vibration_at_Γ_without_the_longitudinal_shift_in_cm⁻¹": 822}, "notes_on_the_results": {"notes": ["Optical vibrations at Γ in cm⁻¹: 822 (×3). Its kinetic energy is 74% B and 26% P. In a polar crystal these are the transverse frequencies.", "Each element's frequency in cm⁻¹, if one of its atoms moved in every primitive cell, all in step, with the other atoms held, as a root mean square over sites and directions: B 708 and P 418. That leaves out the forces between an atom and its own copies, the nearest 3.2 Å away, so an atom that moved alone could be far faster. The root mean square of all the frequencies at Γ, with the three acoustic ones as zero, is 581 cm⁻¹."]}, "run_times": {"this_calculation": ["Our DFT code, PBE+D3 DFPT Γ-point phonons with their ground state (2 atoms, 7×7×7 k-mesh): 1 s on 4 vCPUs (Intel Xeon)."]}}